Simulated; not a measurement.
{"reaction": "[Co(H₂O)₆]²⁺ + H₂P₂O₇²⁻ ⇌ [Co(H₂P₂O₇)(H₂O)₄] + 2 H₂O", "what": "Binding of H₂P₂O₇²⁻, to give Co(II) with 1 × pyrophosphate, at a net charge of 0", "ligand": {"name": "pyrophosphate", "as_a_neutral_molecule": "H₄P₂O₇", "SMILES_without_its_movable_protons,_and_with_its_donors_numbered": "[O-:1]P([O-:2])(=[O:3])OP([O-:4])([O-:5])=[O:6]"}, "about": "An equilibrium in water at 25 °C and infinite dilution, of the sort that decides what wet etches, cleans and polishes dissolve and keep in solution. A complex here has one central atom, and is given in its lowest form found, with whatever number of bound waters that has. Ions and ligands are crossed to fill series, so many of these species would really precipitate, polymerise or react further, or form too slowly to be seen, and none of that is considered.", "series": ["Binding of H₂P₂O₇²⁻, to give M(II) with 1 × pyrophosphate, at a net charge of 0", "Binding of L, with a charge of −2, to give Co(II) with 1 × L, at a net charge of 0", "Binding of H₂P₂O₇²⁻, to give Co(II) with n × pyrophosphate, at a net charge of +2 − 2n"], "method": {"solvent": "There are two models of the water, both inside a continuum. The fuller one gives each solute 12 explicit outer waters, beyond any that are bound to its centre. The other has no outer waters. The continuum has no hydrogen bonds, and hydrates small or highly charged ions too weakly, so without outer waters a reaction that neutralises charge is often too favourable by many powers of ten.", "structures": "The learned potential OrbMol-v2, with a cheap continuum and corrections from DFT, searched the number of bound waters, the donors, the protons' places, the shape and the conformation. The lowest forms were then relaxed in B3LYP-D4 by PySCF, in C-PCM water with SMD's radii, with def2-SVP on H to F, def2-TZVP on heavier atoms (less the main groups' f functions), and diffuse functions on N, chalcogens and halogens. They were ranked by their free energy in ωB97M-V, the main method, less 8 kJ/mol for each bound water, which is our estimate of its gain from outer waters. The lowest was given outer waters, as were any close second and any likely form with one or two more bound waters, which may last only among outer ones. The lowest of those was then taken, by that method and the potential's vibrations, or by DFT's own where those were in doubt. It's used in every method. The model with no outer waters uses the form from which that cluster was begun, which needn't be its own lowest. Except under its clusters, a species is described below as it is with no outer waters.", "outer_waters": "The learned potential searched about 250 arrangements of the outer waters on that form, and B3LYP-D4 relaxed the whole of the likeliest cluster in which the solute keeps its protons and ligands. Its vibrations are from one-sided differences of DFT's forces, less the potential's estimate of their anharmonic error. A solute X has the chemical potential of X(H₂O)₁₂, less that of (H₂O)₁₂ at a twelfth of the liquid's concentration. One minimum so stands for the liquid's many arrangements. Bound waters may come off as it relaxes, which leaves more than 12 outer ones, and those further ones are subtracted at water's own chemical potential. The solute's conformation isn't searched again among the waters, so it may keep an inner hydrogen bond that they would really open. A free ligand, or an ion with only water's ligands, usually has the mean of two or three independent searches. Any CCSD(T) value with outer waters is ωB97M-V's, plus what CCSD(T) changes in the reaction without them, in which each proton is for this counted as H₃O⁺ less H₂O. There is none if a species has another form among the waters.", "free_energies": "All methods share the terms for nuclear motion: a rigid rotor with B3LYP-D4's unscaled harmonic vibrations, from differences of its forces, with Grimme's free-rotor entropy for modes under about 100 cm⁻¹. Small imaginary wavenumbers, which waters' nearly free turns often give, count as real. The terms include the spin's multiplicity and the symmetry number, which for a complex and its clusters is that of its donors on the nearest ideal polyhedron, halved if it's chiral and its ligand isn't. A linear complex has the whole molecule's, if that is larger. Other forms, conformers and orbital degeneracy aren't counted. Solutes are at 1 mol/L, and water is the pure liquid.", "open_forms": "Where one of the free ligand's lowest forms was closed by a hydrogen bond from an acidic OH, its open conformers were searched too, and the lowest was also given outer waters, unless it lay far higher.", "energies": "Final energies are single points by PySCF, in the def2-TZVPD basis with density fitting, in SMD's continuum of water at 25 °C, with SMD18's radii for Br and I and at least 2 Å for each metal. Elements past Kr have def2's scalar-relativistic core potentials, and there is no other relativity, no spin–orbit coupling and no counterpoise correction. The second continuum is C-PCM, with 1.2 times the van der Waals radii (1.32 Å for H, and at least 2.4 Å for metals) and no surface tensions. The values in a vacuum are on the same structures. There most ions with two or more negative charges don't bind their last electrons, which only the basis holds in. Open shells are unrestricted. Several fillings of the centre's open shell were tried where its levels lie close.", "water": "With outer waters, a water molecule's chemical potential is the step from (H₂O)₁₂ to (H₂O)₁₃, by the means of about 16 searches of each. Without them, it's that of one molecule in the continuum, at 55.34 mol/L.", "properties": "Charges, spins and Wiberg's bond orders are of ωB97M-V's orbitals in SMD, in intrinsic atomic orbitals that are built on the free atoms' Hartree–Fock orbitals. The frontier levels are that calculation's too, where the lowest empty one is often a diffuse state, and the dipole is about the centre of mass.", "tests": "Of 464 species that were searched again with twice the starts, 13 came out over 14 kJ/mol lower with outer waters, which is 2.5 powers of ten in a constant, and 13 as much higher. The largest fall was 25 kJ/mol. Of 925 searches of outer waters on ions that had several, 1 ended over 25 kJ/mol above their middle one, or the lower of two. Such a stray is left out, but wouldn't be noticed in a complex with a ligand, which nearly always has only one. In 189 reactions with no outer waters, ωB97M-V/def2-QZVPPD was 2.9 kJ/mol from the main method on average (4.2% of their free energies' mean size). In 189 reactions with no outer waters, ωB97M-V by Psi4 was 0.9 kJ/mol from the main method on average (1.3% of their free energies' mean size).", "runs": "The runs below include those on rival forms, whose warnings needn't apply to the forms that are used."}, "results": [{"model": "with 12 outer waters", "equation": "[Co(H₂O)₆]²⁺ + H₂P₂O₇²⁻ ⇌ [Co(H₂P₂O₇)(H₂O)₄] + 2 H₂O", "known_error": "Against 553 binding constants that were measured, or follow from measured constants, ωB97M-V's values with 12 outer waters were 2.5 powers of ten off on average (50% of their mean size), with a mean error of +1.8. The other methods' average misses were: PBE0-D3(BJ) 3.3, r²SCAN-D4 2.9, CCSD(T) 2.5 (on 131). Between like-charged cases that differ only in the ion or the ligand, the 2741 changes were off by 67% of their measured mean size, and 92% of the 1754 of a power of ten or more had the right sign. Within one oxidation state, the 2708 changes were off by 67% of their measured mean size, and 92% of the 1736 of a power of ten or more had the right sign. The check of ωB97M-V, whose marks were 2 powers of ten, 50% and 85%, was missed. For the 172 with a ligand that we class, like this one, as binding by two donors, the mean error was +2.3, with a standard deviation of 1.8. For the 77 with this case's charges, the mean error was +2.1, with a standard deviation of 2.1. For the 52 with this ion, the mean error was +2.8, with a standard deviation of 2.4. For the 2 with this ligand, the mean error was +4.5.", "scatter": "Independent searches of one solute's outer waters scatter by about 6 kJ/mol, which here is a standard deviation of about 1.3 in the value.", "log₁₀ K of binding": {"ωB97M-V": 2.8, "PBE0-D3(BJ)": 3.3, "r²SCAN-D4": 2.4}, "agreement": "The 3 methods agree in sign, and span 0.9, or 32% of ωB97M-V's value. They share the structures and the model of the water, whose errors aren't in that spread."}, {"model": "with no outer waters", "equation": "[Co(H₂O)₆]²⁺ + H₂P₂O₇²⁻ ⇌ [Co(H₂P₂O₇)(H₂O)₄] + 2 H₂O", "known_error": "Against 553 binding constants that were measured, or follow from measured constants, ωB97M-V's values with no outer waters were 9.3 powers of ten off on average (185% of their mean size), with a mean error of +9.3. The other methods' average misses were: PBE0-D3(BJ) 10.0, r²SCAN-D4 10.1, LC-ωPBE-D3(BJ) 10.4, CCSD(T) 9.1 (on 188). Between like-charged cases that differ only in the ion or the ligand, the 2741 changes were off by 121% of their measured mean size, and 93% of the 1754 of a power of ten or more had the right sign. Within one oxidation state, the 2708 changes were off by 120% of their measured mean size, and 93% of the 1736 of a power of ten or more had the right sign. The check of ωB97M-V, whose marks were 2 powers of ten, 50% and 85%, was missed. For the 172 with a ligand that we class, like this one, as binding by two donors, the mean error was +9.8, with a standard deviation of 4.6. For the 77 with this case's charges, the mean error was +10.2, with a standard deviation of 3.4. For the 52 with this ion, the mean error was +7.8, with a standard deviation of 5.1. For the 2 with this ligand, the mean error was +19.2.", "log₁₀ K of binding": {"ωB97M-V": 12.8, "PBE0-D3(BJ)": 13.1, "r²SCAN-D4": 13.0, "LC-ωPBE-D3(BJ)": 13.3}, "agreement": "The 4 methods agree in sign, and span 0.5, or 4% of ωB97M-V's value. They share the structures and the model of the water, whose errors aren't in that spread.", "in_another_continuum": {"ωB97M-V in C-PCM": 19.0}}], "free_energy's_parts_kJ_per_mol": {"ωB97M-V energy in a vacuum": -1573.3, "ωB97M-V SMD solvation": 1497.9, "B3LYP-D4 nuclear motion, with spin and symmetry": 2.3, "total with no outer waters": -73.1, "ωB97M-V change to the model with outer waters": 57.3, "total with 12 outer waters": -15.8}, "species": [{"species": "[Co(H₂O)₆]²⁺", "spin": "quartet", "spins_tried": ["quartet"], "ωB97M-V_⟨S²⟩": 3.754, "coordination_number": 6, "shape": "octahedral", "bonds_to_the_centre": [{"donor": "H₂O", "B3LYP-D4_lengths_Å": [2.112, 2.113, 2.113, 2.126, 2.126, 2.126], "ωB97M-V_bond_orders": [0.16, 0.16, 0.16, 0.16, 0.16, 0.16]}], "ωB97M-V_charges_e": {"Co": 1.44, "H₂O, on average": 0.09}, "ωB97M-V_spin_on_the_centre": 2.8, "most_positive_proton": {"on": "O", "ωB97M-V_charge_e": 0.436, "B3LYP-D4_bond_length_Å": 0.971}, "ωB97M-V_levels_eV": {"highest filled": -10.672, "lowest empty": 0.311}, "ωB97M-V_dipole_D": 8.37, "ωB97M-V_SMD_solvation_energy_kJ_per_mol": -928.8, "B3LYP-D4_zero_point_energy_kJ_per_mol": 384.8, "B3LYP-D4_symmetric_stretch_of_the_bonds_to_the_centre_cm⁻¹": 346, "symmetry_number": 24, "searched": {"relaxations by the learned potential": 396, "constitutions ranked by DFT": 13, "forms that DFT began to relax": 12}, "other_forms": [{"form": "[Co(H₂O)₅]²⁺", "spin": "quartet", "shape": "trigonal bipyramidal", "donors": {"H₂O": 5}, "free_energy_above_it_with_no_outer_waters_kJ_per_mol": {"ωB97M-V": 27.5, "PBE0-D3(BJ)": 23.6, "r²SCAN-D4": 29.8, "LC-ωPBE-D3(BJ)": 21.7}}], "its_clusters_with_outer_waters": [{"hydrogen_bonds_given_to_the_outer_waters": 12, "hydrogen_bonds_taken_from_them": 6, "ωB97M-V_charge_on_them_e": 0.52, "B3LYP-D4_bonds_to_the_centre_Å": {"H₂O": [2.138, 2.142, 2.143, 2.153, 2.156, 2.156]}, "ωB97M-V_chemical_potential_less_that_with_no_outer_waters_kJ_per_mol": -12.3}, {"hydrogen_bonds_given_to_the_outer_waters": 12, "hydrogen_bonds_taken_from_them": 3, "ωB97M-V_charge_on_them_e": 0.63, "B3LYP-D4_bonds_to_the_centre_Å": {"H₂O": [2.072, 2.134, 2.137, 2.148, 2.15, 2.172]}, "ωB97M-V_chemical_potential_less_that_with_no_outer_waters_kJ_per_mol": -23.4}, {"hydrogen_bonds_given_to_the_outer_waters": 12, "hydrogen_bonds_taken_from_them": 4, "ωB97M-V_charge_on_them_e": 0.59, "B3LYP-D4_bonds_to_the_centre_Å": {"H₂O": [2.073, 2.13, 2.151, 2.156, 2.162, 2.167]}, "ωB97M-V_chemical_potential_less_that_with_no_outer_waters_kJ_per_mol": -14.9}]}, {"species": "H₂P₂O₇²⁻", "spin": "singlet", "the_ligands'_movable_protons_are_on": {"phosphoryl O": 2}, "most_positive_proton": {"on": "O", "ωB97M-V_charge_e": 0.428, "B3LYP-D4_bond_length_Å": 0.972}, "ωB97M-V_most_negative_donor's_charge_e": -1.14, "ωB97M-V_levels_eV": {"highest filled": -9.952, "lowest empty": 0.912}, "ωB97M-V_dipole_D": 10.64, "ωB97M-V_SMD_solvation_energy_kJ_per_mol": -898.4, "B3LYP-D4_zero_point_energy_kJ_per_mol": 131.8, "symmetry_number": 2, "searched": {"relaxations by the learned potential": 440, "constitutions ranked by DFT": 2, "forms that DFT began to relax": 4}, "other_forms": [{"form": "H₂P₂O₇²⁻", "spin": "singlet", "the_ligands'_movable_protons_are_on": {"phosphoryl O": 2}, "conformation": "closed by a hydrogen bond from an acidic OH to another of its oxygens", "free_energy_above_it_with_no_outer_waters_kJ_per_mol": {"ωB97M-V": -12.5, "PBE0-D3(BJ)": -14.8, "r²SCAN-D4": -15.2, "LC-ωPBE-D3(BJ)": -12.5}}], "forms_compared_with_outer_waters": {"about": "Each is from its own search, and as DFT left it. Their free energies are by ωB97M-V and the learned potential's vibrations, and are unsure by about 10 kJ/mol. ", "forms": [{"form": "H₂P₂O₇²⁻", "spin": "singlet", "the_ligands'_movable_protons_are_on": {"phosphoryl O": 2}, "free_energy_kJ_per_mol": 0}, {"form": "H₂P₂O₇²⁻", "spin": "singlet", "the_ligands'_movable_protons_are_on": {"phosphoryl O": 2}, "conformation": "closed by a hydrogen bond from an acidic OH to another of its oxygens", "free_energy_kJ_per_mol": 14}]}, "its_clusters_with_outer_waters": [{"hydrogen_bonds_given_to_the_outer_waters": 2, "hydrogen_bonds_taken_from_them": 11, "ωB97M-V_charge_on_them_e": -0.43, "ωB97M-V_chemical_potential_less_that_with_no_outer_waters_kJ_per_mol": -61.5}, {"hydrogen_bonds_given_to_the_outer_waters": 2, "hydrogen_bonds_taken_from_them": 11, "ωB97M-V_charge_on_them_e": -0.42, "ωB97M-V_chemical_potential_less_that_with_no_outer_waters_kJ_per_mol": -47.9}, {"hydrogen_bonds_given_to_the_outer_waters": 2, "hydrogen_bonds_taken_from_them": 12, "ωB97M-V_charge_on_them_e": -0.45, "ωB97M-V_chemical_potential_less_that_with_no_outer_waters_kJ_per_mol": -57.3}]}, {"species": "[Co(H₂P₂O₇)(H₂O)₄]", "spin": "quartet", "spins_tried": ["quartet"], "ωB97M-V_⟨S²⟩": 3.754, "coordination_number": 6, "shape": "octahedral", "opposite_each_other": ["H₂O and H₂O", "H₂O and phosphoryl O of H₂P₂O₇", "H₂O and phosphoryl O of H₂P₂O₇"], "bonds_to_the_centre": [{"donor": "phosphoryl O of H₂P₂O₇", "B3LYP-D4_lengths_Å": [2.091, 2.101], "ωB97M-V_bond_orders": [0.18, 0.18]}, {"donor": "H₂O", "B3LYP-D4_lengths_Å": [2.12, 2.138, 2.146, 2.153], "ωB97M-V_bond_orders": [0.16, 0.15, 0.15, 0.15]}], "ωB97M-V_charges_e": {"Co": 1.42, "H₂P₂O₇": -1.67, "H₂O, on average": 0.06}, "ωB97M-V_spin_on_the_centre": 2.8, "the_ligands'_movable_protons_are_on": {"phosphoryl O": 2}, "most_positive_proton": {"on": "O", "ωB97M-V_charge_e": 0.44, "B3LYP-D4_bond_length_Å": 0.973}, "ωB97M-V_levels_eV": {"highest filled": -10.073, "lowest empty": 0.516}, "ωB97M-V_dipole_D": 21.38, "ωB97M-V_SMD_solvation_energy_kJ_per_mol": -267.7, "B3LYP-D4_zero_point_energy_kJ_per_mol": 399.5, "symmetry_number": 2, "searched": {"relaxations by the learned potential": 264, "constitutions ranked by DFT": 32, "forms that DFT began to relax": 9}, "other_forms": [{"form": "[Co(H₂P₂O₇)(H₂O)₅]", "spin": "quartet", "shape": "octahedral", "donors": {"phosphoryl O of H₂P₂O₇": 1, "H₂O": 5}, "the_ligands'_movable_protons_are_on": {"phosphoryl O": 2}, "free_energy_above_it_with_no_outer_waters_kJ_per_mol": {"ωB97M-V": 11.0, "PBE0-D3(BJ)": 8.2, "r²SCAN-D4": 6.9, "LC-ωPBE-D3(BJ)": 12.0}}], "B3LYP-D4_harmonic_wavenumbers_cm⁻¹": "23 63 71 77 104 111 124 128 141 145 152 163 172 182 196 204 243 266 270 288 294 298 316 326 332 344 360 403 408 411 429 455 482 485 495 516 548 562 577 577 691 708 814 829 879 918 1004 1013 1063 1091 1196 1241 1577 1578 1581 1598 3403 3616 3739 3749 3752 3755 3803 3806 3823 3827", "B3LYP-D4_atoms_Å": "Co 0.000 0.000 0.000; O 0.516 0.303 -2.004; P 1.542 1.283 -2.508; O 1.864 1.341 -3.952; O 1.059 2.708 -1.935; O 2.931 1.013 -1.706; P 3.101 0.329 -0.242; O 1.890 0.713 0.576; O 4.409 1.043 0.310; O 3.391 -1.123 -0.400; O -0.767 2.002 0.098; O -0.577 -0.241 2.045; O 0.780 -1.999 -0.177; O -1.911 -0.747 -0.530; H 1.605 3.468 -2.198; H 4.313 1.996 0.488; H -0.192 2.564 -0.460; H -0.758 2.403 0.982; H 0.117 0.014 2.675; H -0.831 -1.144 2.297; H 0.608 -2.566 0.591; H 1.763 -1.921 -0.244; H -2.572 -0.772 0.181; H -1.908 -1.640 -0.914", "forms_compared_with_outer_waters": {"about": "Each is from its own search, and as DFT left it. Their free energies are by ωB97M-V and the learned potential's vibrations, and are unsure by about 10 kJ/mol. ", "forms": [{"form": "[Co(H₂P₂O₇)(H₂O)₄]", "spin": "quartet", "shape": "octahedral", "donors": {"phosphoryl O of H₂P₂O₇": 2, "H₂O": 4}, "the_ligands'_movable_protons_are_on": {"phosphoryl O": 2}, "free_energy_kJ_per_mol": 0}, {"form": "[Co(H₂P₂O₇)(H₂O)₅]", "spin": "quartet", "shape": "octahedral", "donors": {"phosphoryl O of H₂P₂O₇": 1, "H₂O": 5}, "the_ligands'_movable_protons_are_on": {"phosphoryl O": 2}, "free_energy_kJ_per_mol": 1}]}, "its_clusters_with_outer_waters": [{"hydrogen_bonds_given_to_the_outer_waters": 8, "hydrogen_bonds_taken_from_them": 6, "ωB97M-V_charge_on_them_e": 0.26, "B3LYP-D4_bonds_to_the_centre_Å": {"phosphoryl O of H₂P₂O₇": [2.101, 2.121], "H₂O": [2.126, 2.131, 2.14, 2.184]}, "ωB97M-V_chemical_potential_less_that_with_no_outer_waters_kJ_per_mol": -33.2}], "the_first_cluster's_B3LYP-D4_atoms_Å": "Co 0.000 0.000 0.000; O 0.217 0.372 -2.077; P 1.381 1.150 -2.645; O 1.490 1.216 -4.128; O 1.363 2.588 -1.966; O 2.756 0.481 -2.099; P 3.143 0.090 -0.569; O 2.000 0.569 0.301; O 4.436 0.951 -0.307; O 3.454 -1.368 -0.509; O -0.583 2.046 0.124; O -0.298 -0.265 2.102; O 0.661 -2.042 -0.406; O -2.000 -0.695 -0.192; H 2.259 2.965 -1.701; H 4.290 1.919 -0.543; H 0.064 2.546 -0.407; H -0.540 2.391 1.051; H 0.519 -0.409 2.642; H -0.881 -1.044 2.256; H 0.532 -2.682 0.339; H 1.633 -2.028 -0.540; H -2.135 -1.470 0.393; H -2.139 -0.991 -1.126; O 2.996 -2.509 2.075; H 2.733 -1.730 2.616; H 3.201 -2.137 1.190; O 3.463 2.653 -5.317; H 2.750 2.112 -4.890; H 3.896 2.051 -5.941; O 2.021 -0.378 3.548; H 2.253 0.560 3.321; H 1.973 -0.420 4.515; O -1.939 -1.144 -2.889; H -1.506 -2.028 -2.905; H -1.178 -0.527 -2.813; O 2.340 2.128 2.521; H 1.418 2.417 2.694; H 2.275 1.667 1.653; O -2.271 3.839 4.300; H -3.187 3.559 4.145; H -2.140 3.718 5.254; O 5.149 3.634 -3.432; H 4.568 3.244 -4.138; H 5.935 3.067 -3.409; O -0.436 2.462 2.776; H -1.109 2.917 3.335; H -0.616 1.502 2.827; O -1.820 -2.524 1.936; H -1.032 -3.114 1.936; H -2.442 -2.896 2.579; O 0.633 -3.761 1.712; H 0.786 -4.683 1.459; H 1.529 -3.377 1.925; O 3.774 3.351 -1.190; H 3.850 4.145 -0.639; H 4.325 3.513 -2.014; O -0.385 -3.435 -2.585; H 0.010 -2.990 -1.800; H -0.825 -4.222 -2.231"}], "run_times": ["a search by a learned potential (OrbMol-v2, with a cheap continuum), with single points by B3LYP-D4 in C-PCM water in PySCF, 3 runs (3 to 22 atoms): 18 to 286 s each on 8 vCPUs (AMD EPYC).", "relaxation of the likeliest forms by B3LYP-D4 in C-PCM water, in PySCF, 4 runs (11 to 22 atoms): 53 to 1,046 s each on 8 vCPUs (AMD EPYC, Intel Xeon).", "a search by a learned potential (OrbMol-v2, with a cheap continuum), with single points and forces by B3LYP-D4 in C-PCM water in PySCF (22 atoms): 264 s on 8 vCPUs (AMD EPYC).", "relaxation of the likeliest forms by B3LYP-D4 in C-PCM water, in PySCF (3 atoms): 17 s on 4 vCPUs (AMD EPYC).", "vibrations by B3LYP-D4 in C-PCM water, in PySCF (3 atoms): 5 s on 4 vCPUs (AMD EPYC).", "def2-TZVPD single points in PySCF, in four functionals in SMD water, and in ωB97M-V also in C-PCM and a vacuum, 8 runs (3 to 19 atoms): 11 to 529 s each on 4 vCPUs (AMD EPYC).", "vibrations by B3LYP-D4 in C-PCM water, in PySCF, 4 runs (11 to 19 atoms): 110 to 388 s each on 16 vCPUs (AMD EPYC, Intel Xeon).", "a search of outer waters by a learned potential (OrbMol-v2, with a cheap continuum), 11 runs (47 to 63 atoms): 595 to 1,820 s each on 32 vCPUs (AMD EPYC, Intel Xeon).", "relaxation with outer waters by B3LYP-D4 in C-PCM water, in PySCF, 9 runs (47 to 55 atoms): 502 to 1,806 s each on 16 vCPUs (AMD EPYC, Intel Xeon).", "vibrations with outer waters by B3LYP-D4 in C-PCM water, in PySCF, 21 runs (47 to 60 atoms): 1,202 to 3,335 s each on 32 vCPUs (AMD EPYC, Intel Xeon).", "def2-TZVPD single points in PySCF, in three functionals in SMD water, 9 runs (47 to 55 atoms): 880 to 1,709 s each on 16 vCPUs (AMD EPYC, Intel Xeon).", "a search by a learned potential (OrbMol-v2, with a cheap continuum), with single points by B3LYP-D4 in C-PCM water in PySCF (11 atoms): 107 s on 16 vCPUs (AMD EPYC).", "a search by a learned potential (OrbMol-v2, with a cheap continuum), with single points and forces by B3LYP-D4 in C-PCM water in PySCF, 2 runs (11 to 27 atoms): 88 to 1,676 s each on 16 vCPUs (AMD EPYC).", "relaxation of the likeliest forms by B3LYP-D4 in C-PCM water, in PySCF (27 atoms): 4,432 s on 16 vCPUs (Intel Xeon).", "def2-TZVPD single points in PySCF, in four functionals in SMD water, and in ωB97M-V also in C-PCM and a vacuum, 4 runs (24 to 27 atoms): 855 to 1,421 s each on 8 vCPUs (AMD EPYC, Intel Xeon).", "vibrations by B3LYP-D4 in C-PCM water, in PySCF, 2 runs (24 to 27 atoms): 1,125 to 1,579 s each on 32 vCPUs (Intel Xeon).", "relaxation with outer waters by B3LYP-D4 in C-PCM water, in PySCF, 2 runs (60 to 63 atoms): 2,303 to 2,455 s each on 32 vCPUs (AMD EPYC).", "def2-TZVPD single points in PySCF, in three functionals in SMD water, 2 runs (60 to 63 atoms): 1,524 to 2,020 s each on 32 vCPUs (AMD EPYC)."]}